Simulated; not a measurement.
{"formula": "ICl", "space_group": "P2_1/c", "property": "effective masses", "method": {"name": "r²SCAN+rVV10 without spin–orbit coupling or phonons, as the bare bands' conductivity masses, averaged over each edge's carriers at 300 K", "program": "The DFT code and BoltzTraP2 26.3.1", "known_error": "We have no test on bands as narrow as its holes', whose masses depend strongly on the functional, and whose real carriers often hop as small polarons, while in our tests the electrons' masses of 12 semiconductors were 8% off HSE06's."}, "notes": ["A carrier's mass is the harmonic mean over directions.", "The distance to the next band is the least at one k-point, among the states within 0.1 eV of the edge.", "Spin–orbit coupling on its heavy atoms can change the masses markedly.", "Coordinates of k are in the reciprocal axes of the conventional cell.", "The remaining notes are on the crystal's structure and ground state.", "The gap of a halide in r²SCAN+rVV10 is typically 25 to 35% too narrow, by our tests."], "caution": "The crystal's structure or ground state is in some doubt; see the notes after the results.", "structure": {"cell": {"a": 11.873, "b": 4.282, "c": 11.72, "beta": 116.43}, "sites": [["I", "4e", 0.1859, 0.1255, 0.1104], ["I", "4e", 0.2933, 0.6259, 0.8667], ["Cl", "4e", 0.091, 0.1452, 0.3835], ["Cl", "4e", 0.4679, 0.6461, 0.3455]], "relaxed_in": "r²SCAN+rVV10", "starting_structure": "a measured one from the Crystallography Open Database"}, "values": {"electron_mass_mₑ": 1.9, "electron_masses_by_direction_mₑ": {"at 8° from c": 1.1, "at 8° from the normal to the bc plane": 2.5, "along b": 5.0}, "electron_density_of_states_mass_mₑ": 3.6, "effective_density_of_conduction_states_at_300_K_per_cm3": 1.7e+20, "conduction_bottom_at": "near k = (0.4, 0, −0.54)", "distance_to_the_next_conduction_band_eV": 0.0, "hole_mass_mₑ": 3.1, "hole_masses_by_direction_mₑ": {"at 18° from the normal to the ab plane": 1.8, "along b": 4.4, "at 18° from a": 5.9}, "hole_density_of_states_mass_mₑ": 4.8, "effective_density_of_valence_states_at_300_K_per_cm3": 2.7e+20, "valence_top_at": "near k = (0.11, 0, 0.26)", "distance_to_the_next_valence_band_eV": 0.0}, "ground_state": {"method": "r²SCAN+rVV10", "program": "dft", "energy_above_hull_meV_per_atom": 0, "magnetic_order": "none"}, "notes_on_the_results": {"notes": ["The remaining notes are on the crystal's structure and ground state.", "Its volume ends 7% smaller than in the measured structure from which it began. The calculation leaves out thermal and zero-point expansion.", "Only estimates put some other structures of this formula higher, so one may still be lower. They rest partly on a stored DFT result in the DFT code's r²SCAN+D3, shifted by a fit to the scale of the DFT code's r²SCAN+rVV10, and partly on a structure that a learned potential relaxed, and DFT didn't."]}, "run_times": {"this_property": ["r²SCAN+rVV10 single point with band energies, 6 runs (16 atoms, 24 k-points): from 11 s (bands at 35 k-points) to 49 s (bands at 320 k-points) on 16 vCPUs (AMD EPYC), summing to 3.0 min.", "r²SCAN+rVV10 single point with band energies (16 atoms, 24 k-points, bands at 2 k-points): 11 s on 4 vCPUs (AMD EPYC).", "BoltzTraP2, band interpolation and Boltzmann transport (16 atoms, 12 bands, 640 irreducible k-points): 21 s on 4 vCPUs (AMD EPYC).", "Together these used 50 vCPU-minutes."]}}